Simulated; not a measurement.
{"conductor": "Al3Sc (L12)", "boundary": "Σ5 (310)[001] symmetric tilt boundary", "disorientation_deg": 36.9, "guest": "Ni in place of Sc", "series": ["The resistance that guests add to the Σ5 (310)[001] symmetric tilt boundary of Al3Sc (L12)", "The resistance that Ni adds to conductors' grain boundaries"], "method": "Landauer transmission at zero bias between two semi-infinite perfect crystals, from plane-wave PAW DFT in our DFT code, in r²SCAN, PBEsol and LAK (the meta-GGA of Lebeda, Aschebrock and Kümmel), all on one structure. The junction's potential comes from a slab of 156 atoms, with about 15 Å or more of each crystal, k-points that span 38 Å or more, a Gaussian smearing of 0.1 eV and no search for lower electronic states. Each crystal's potential comes from a bulk run of its own. The plane waves fade out smoothly around 480 eV in r²SCAN, 360 eV in PBEsol and 570 eV in LAK. The conductance per area, G, is averaged over the electrons' energies at 300 K, with the atoms at rest, and is summed over 603 inequivalent k-points in r²SCAN, which the program refined. With G₁ and G₂ the perfect crystals' ballistic conductances, the specific resistance is 1/G − (1/G₁ + 1/G₂)/2, a formula that takes the arriving electrons' directions to be randomised. 1 fΩ m² is 10⁻¹⁵ Ω m². Those sizes and methods are of the cell with 1.89 guests per nm². The clean boundary has the same cutoffs, in its own repeat.", "structure_found_by": "The clean boundary is flat, ordered and at 0 K. 14,203 trials on interatomic potentials, ranked by the learned potential PET-MAD, proposed its forms, at the crystal's own composition. r²SCAN relaxed the best in a periodic bicrystal, whose boundaries are about 15 Å apart, and this is the lowest that ended soundly, or the simplest that ties with it. It was then set between two perfect crystals at r²SCAN's lattice, which were held at the offset of that bicrystal's grains, and r²SCAN relaxed the 21 Å between them again, in a slab with about 7 Å or more of each. At 0.95 guests per nm², a learned potential proposed the guest's sites, r²SCAN relaxed 6 of them, and the lowest sound one was taken. Each denser cell starts from that site in a smaller repeat, with no new search, so it needn't be the lowest form at its coverage, and whether it would form wasn't calculated. Every cell was relaxed as a bicrystal with guests at one of its two boundaries, whose grains could part and slide, and then between perfect crystals as the clean one was. The guests are an ordered array, and not a random one. The dilute guest had no moment over 0.1 μB, so no cell has spin.", "tests": "On 15 ordered grain boundaries in 11 conductors, 25 Å of each crystal in the slab changed the resistance by at most 0.5%. Relaxing a region about 10 Å thicker around each of those boundaries changed its resistance by at most 2%. As a second code, SIESTA with TBtrans repeated 200 of our smaller ordered boundaries in PBEsol, on the same structures and by the same formula. Of those, 95 had a guest, and 183 were drawn at random. It gave no result on 2 more. Our DFT code's whole resistance differed from SIESTA's by a median 1.3%, and by at most 20%. In seven null tests, in which the guest was the host's own atom in a shaken supercell, the resistance came within 1.5% of the clean boundary's, and our margin for a real change is twice that. Without the refined run, what the guests add in the main method moved by a median 0.2% of the clean boundary's resistance, and by at most 3%, in 51 cells of 19 cases. A null test at copper's coherent twin was then 3.6% off, so without that run the margin is 7% at a boundary that reflects under a tenth.", "lab_check": "We found no usable measurement of what a known amount of an impurity adds to a boundary's resistance. On elemental metals' clean boundaries this method missed its lab check, as in earlier studies, since real polycrystals resisted up to several times as much.", "the_dilute_site": {"about": "In r²SCAN, PBEsol and RPBE, on r²SCAN's structures, scaled to each method's lattice, at a fixed length and at 0 K. A negative energy favours the boundary over the guest's lowest such site in the bulk. In 20 tests, twice the area moved such an energy by about 0.04 eV on average (3 to 6% of the mean size), and by 0.2 eV at most. The lab check above isn't of these energies.", "sort": "in place of Sc", "distance_from_the_boundary's_plane_A": 0.58, "segregation_energy_eV": {"r²SCAN": -1.22, "PBEsol": -1.09, "RPBE": -0.94}}, "by_coverage": [{"guests_per_nm2": 0.95, "guests'_spacing_along_their_rows_and_between_those_A": [8.2, 12.9], "doubts": ["Some of these results are doubtful; see the notes after them."], "results": {"r²SCAN": {"specific_resistance_fOhm_m2": 2.09, "conductance_per_fOhm_m2": 0.2619, "perfect_crystal's_ballistic_conductance_per_fOhm_m2": 0.579, "percent_of_channels_reflected": 54.8, "program's_estimate_of_the_k_sum's_error_in_the_conductance_percent": 0.7}, "PBEsol": {"specific_resistance_fOhm_m2": 2.06, "conductance_per_fOhm_m2": 0.2646, "perfect_crystal's_ballistic_conductance_per_fOhm_m2": 0.581, "percent_of_channels_reflected": 54.5, "program's_estimate_of_the_k_sum's_error_in_the_conductance_percent": 0.7}, "LAK": {"specific_resistance_fOhm_m2": 2.11, "conductance_per_fOhm_m2": 0.2605, "perfect_crystal's_ballistic_conductance_per_fOhm_m2": 0.577, "percent_of_channels_reflected": 54.9, "program's_estimate_of_the_k_sum's_error_in_the_conductance_percent": 0.7}}, "clean_boundary's_specific_resistance_fOhm_m2": {"r²SCAN": 1.79, "PBEsol": 1.76, "LAK": 1.81}, "added_resistance_fOhm_m2": {"r²SCAN": 0.3, "PBEsol": 0.3, "LAK": 0.3}, "added_as_percent_of_the_clean": {"r²SCAN": 17, "PBEsol": 17, "LAK": 16}, "agreement": "All 3 methods with a value have it raise the resistance, by 16% to 17%.", "in_r²SCAN": {"guest's_neighbours_within_1.25_times_its_shortest_bonds_A": {"Al": [2.3, 2.37, 2.46, 2.46, 2.51, 2.51, 2.56, 2.56], "Sc": [2.63]}, "widening_over_the_clean_boundary_A": -0.02, "grains'_slide_from_the_start_A": 0.02, "largest_change_in_a_distance_under_3.5_A_from_the_start_A": 0.01, "guest's_Bader_charge_e": "left out, as the program doubted its basins"}, "notes_on_the_results": {"doubts": ["In r²SCAN and PBEsol and LAK this cell or the clean one lacks the second, refined self-consistent run, so their difference is less sure."]}}, {"guests_per_nm2": 1.89, "guests'_spacing_along_their_rows_and_between_those_A": [4.1, 12.9], "doubts": ["Some of these results are doubtful; see the notes after them."], "results": {"r²SCAN": {"specific_resistance_fOhm_m2": 2.21, "conductance_per_fOhm_m2": 0.2538, "perfect_crystal's_ballistic_conductance_per_fOhm_m2": 0.578, "percent_of_channels_reflected": 56.1, "program's_estimate_of_the_k_sum's_error_in_the_conductance_percent": 0.7}, "PBEsol": {"specific_resistance_fOhm_m2": 2.15, "conductance_per_fOhm_m2": 0.2581, "perfect_crystal's_ballistic_conductance_per_fOhm_m2": 0.581, "percent_of_channels_reflected": 55.6, "program's_estimate_of_the_k_sum's_error_in_the_conductance_percent": 0.7}, "LAK": {"specific_resistance_fOhm_m2": 2.23, "conductance_per_fOhm_m2": 0.252, "perfect_crystal's_ballistic_conductance_per_fOhm_m2": 0.577, "percent_of_channels_reflected": 56.3, "program's_estimate_of_the_k_sum's_error_in_the_conductance_percent": 0.7}}, "clean_boundary's_specific_resistance_fOhm_m2": {"r²SCAN": 1.79, "PBEsol": 1.76, "LAK": 1.81}, "added_resistance_fOhm_m2": {"r²SCAN": 0.42, "PBEsol": 0.39, "LAK": 0.42}, "added_as_percent_of_the_clean": {"r²SCAN": 23, "PBEsol": 22, "LAK": 23}, "agreement": "All 3 methods with a value have it raise the resistance, by 22% to 23%.", "in_r²SCAN": {"guest's_neighbours_within_1.25_times_its_shortest_bonds_A": {"Al": [2.29, 2.35, 2.51, 2.52, 2.6, 2.6, 2.6, 2.6], "Sc": [2.6]}, "widening_over_the_clean_boundary_A": -0.07, "grains'_slide_from_the_start_A": 0.01, "largest_change_in_a_distance_under_3.5_A_from_the_start_A": 0.14, "guest's_Bader_charge_e": "left out, as the program doubted its basins"}, "notes_on_the_results": {"doubts": ["In r²SCAN and PBEsol and LAK this cell or the clean one lacks the second, refined self-consistent run, so their difference is less sure."]}}], "the_boundary": {"about": "In r²SCAN, for the clean boundary in the periodic bicrystal. A bond joins unlike atoms within 3.61 Å. An atom is disturbed if its neighbours lie, as a root mean square, over a tenth of the shortest bond from their places in either grain.", "lattice_constants_A": [4.087, 4.087, 4.087], "energy_J_m2": 0.948, "excess_volume_A3_per_A2": 0.36, "repeat's_area_A2": 52.8, "the_boundary's_plane_is": "no mirror or glide plane", "disturbed_atoms_per_nm2": 36.0, "net_bonds_missing_per_nm2": 7.6, "shortest_distances_A": {"bicrystal": {"Al–Al": 2.54, "Al–Sc": 2.85, "Sc–Sc": 3.39}, "bulk": {"Al–Al": 2.89, "Al–Sc": 2.89, "Sc–Sc": 4.09}}}, "structure_at_1.89_guests_per_nm2": {"guest's_place_among_the_atoms_between_counted_from_0": 28, "repeat_in_the_plane_A": [[4.0866, 0.0, 0.0], [0.0, 12.923, 0.0]], "lower_crystal": {"fills_the_heights_below_A": 4.203, "vectors_A": [[4.0866, 0.0, 0.0], [0.0, 12.923, 0.0], [0.0, -3.8769, 1.2923]], "atoms_A": [["Sc", 3.065, 8.666, 7.11], ["Al", 5.108, 6.728, 7.757], ["Al", 5.108, 9.312, 9.049], ["Al", 3.065, 7.374, 9.695]]}, "atoms_between_A": [["Al", 3.065, 9.955, 4.539], ["Sc", 3.065, 3.51, 4.519], ["Al", 1.021, 8.022, 5.192], ["Al", 1.021, 1.564, 5.162], ["Al", 3.065, 6.094, 5.837], ["Sc", 3.065, 12.535, 5.829], ["Al", 1.021, 4.174, 6.462], ["Al", 1.021, 10.584, 6.489], ["Al", 3.065, 2.229, 7.071], ["Sc", 3.065, 8.654, 7.139], ["Al", 1.021, 0.268, 7.714], ["Al", 1.021, 6.758, 7.787], ["Sc", 3.065, 4.822, 8.427], ["Al", 3.065, 11.19, 8.475], ["Al", 1.021, 2.87, 9.036], ["Al", 1.021, 9.321, 9.199], ["Sc", 3.065, 0.94, 9.573], ["Al", 3.065, 7.486, 9.868], ["Al", 1.021, 11.883, 10.222], ["Al", 1.021, 5.469, 10.364], ["Al", 3.065, 3.41, 10.972], ["Al", 1.022, 1.469, 11.567], ["Al", 1.021, 8.005, 11.712], ["Al", 3.065, 12.457, 11.965], ["Sc", 3.065, 5.901, 12.376], ["Al", 1.021, 10.567, 12.575], ["Al", 1.022, 3.953, 12.642], ["Sc", 3.065, 2.115, 13.742], ["Ni", 3.065, 11.361, 13.981], ["Sc", 3.065, 8.761, 13.98], ["Al", 1.022, 0.052, 13.982], ["Al", 1.022, 6.701, 14.126], ["Al", 1.022, 4.216, 15.161], ["Al", 1.022, 10.615, 15.243], ["Al", 3.065, 6.217, 15.708], ["Al", 3.065, 12.73, 15.893], ["Al", 1.022, 8.187, 16.323], ["Sc", 1.022, 1.719, 16.488], ["Al", 3.065, 10.008, 16.966], ["Al", 3.065, 3.631, 16.97], ["Al", 1.022, 12.015, 17.705], ["Sc", 1.022, 5.581, 17.712], ["Al", 3.065, 7.508, 18.337], ["Al", 3.065, 1.052, 18.388], ["Sc", 1.022, 9.418, 19.007], ["Al", 1.022, 2.991, 19.011], ["Al", 3.065, 11.371, 19.633], ["Al", 3.065, 4.924, 19.649], ["Sc", 1.022, 0.385, 20.294], ["Al", 1.022, 6.855, 20.301], ["Al", 3.065, 2.332, 20.958], ["Al", 3.065, 8.786, 20.949], ["Al", 1.022, 10.73, 21.598], ["Sc", 1.022, 4.27, 21.597], ["Al", 3.065, 12.662, 22.246], ["Al", 3.065, 6.206, 22.236], ["Al", 1.022, 1.683, 22.893], ["Sc", 1.022, 8.147, 22.896], ["Al", 3.065, 3.622, 23.539], ["Al", 3.065, 10.085, 23.537], ["Al", 1.022, 5.556, 24.183], ["Sc", 1.022, 12.021, 24.192], ["Al", 3.065, 7.492, 24.833], ["Al", 3.065, 1.037, 24.829]], "upper_crystal": {"fills_the_heights_above_A": 25.162, "vectors_A": [[-4.0866, 0.0, 0.0], [0.0, -12.923, 0.0], [0.0, 3.8769, 1.2923]], "atoms_A": [["Sc", 1.022, 4.265, 21.608], ["Al", -1.022, 6.203, 22.254], ["Al", -1.022, 3.618, 23.546], ["Al", 1.022, 5.557, 24.192]]}}, "run_times": ["r²SCAN relaxation between two leads, in our DFT code (108 atoms): 12 s on one H200.", "r²SCAN relaxation of a bicrystal and its third vector, in our DFT code, 2 runs (88 to 176 atoms): 94 to 103 s each on 32 vCPUs (AMD EPYC, Intel Xeon).", "r²SCAN relaxation of a bicrystal and its third vector, in our DFT code, 2 runs (88 to 176 atoms): 10 s each on one H100.", "r²SCAN relaxation between two leads, in our DFT code, 2 runs (108 to 216 atoms): 89 to 269 s each on 32 vCPUs (AMD EPYC 9755).", "r²SCAN transmission in our DFT code, 2 runs (156 to 312 atoms): 83 to 420 s each on one H100.", "PBEsol transmission in our DFT code, 2 runs (156 to 312 atoms): 62 to 278 s each on one H100.", "LAK transmission in our DFT code, 2 runs (156 to 312 atoms): 126 to 538 s each on one H100.", "r²SCAN transmission in our DFT code (156 atoms): 2,415 s on 32 vCPUs (Intel Xeon).", "PBEsol transmission in our DFT code (156 atoms): 1,006 s on 32 vCPUs (AMD EPYC).", "LAK transmission in our DFT code (156 atoms): 4,081 s on 32 vCPUs (Intel Xeon)."]}